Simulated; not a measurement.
{"formula": "Cs2RuCl4F2", "space_group": "I4/mmm", "property": "Mössbauer parameters", "of": {"nucleus": "99Ru"}, "method": {"name": "r²SCAN+rVV10", "program": "dft", "known_error": "In our tests its isomer shifts missed 11 measured ones by 0.06 mm/s on average, of a range of 1.9."}, "notes": ["The parameters are for atoms at rest. Velocities are for the γ ray of 89.4 keV. The coupling is eQVzz, for the excited level's tabulated quadrupole moment Q of +231 mb (Stone, IAEA, INDC(NDS)-0833, 2021).", "The hyperfine field rests on the calculated magnetic order, leaves out its orbital and dipolar parts, which can be as large, and isn't given as a value. In our tests on two oxides, with parallel spins, it was 0.9 and 2.9 times the measured one.", "The isomer shift is against Ru metal, from the density at the nucleus by a straight line that is fitted to the measured shifts of 11 sites. Four of those are complex ions, which we calculated in salts of our own choice. We haven't compared this nucleus's calculated couplings with measured ones.", "The gradients are those of the magnetic state, whose order, uneven filling of the orbitals or slight distortion can give a site a gradient or an asymmetry that the structure's symmetry forbids.", "The gradient at Ru depends on how its open d shell is filled, which spin–orbit coupling, left out here, can change. In our tests on four salts of Fe with nearly degenerate d orbitals, the splittings were mostly 1.6 to 3 times too large.", "The remaining notes are on the crystal's structure and ground state.", "Without a U, the gap in r²SCAN+rVV10 of a compound with moments on an open d shell can be several times too narrow.", "r²SCAN+rVV10 can choose the wrong magnetic order, or give one to a crystal that really has none."], "caution": "The crystal's structure or ground state is in some doubt; see the notes after the results.", "structure": {"cell": {"a": 6.977, "c": 10.029}, "sites": [["Cs", "4d", 0, 0.5, 0.25], ["Ru", "2a", 0, 0, 0], ["Cl", "8h", 0.2383, 0.2383, 0], ["F", "4e", 0, 0, 0.1889]], "relaxed_in": "r²SCAN+rVV10", "starting_structure": "a calculated one, made by putting other elements into a structure from the Materials Project or the Crystallography Open Database and relaxing it with the learned potential PET-OMat"}, "values": {"sites": {"Ru": {"isomer_shift_mm_per_s": -0.3, "quadrupole_coupling_mm_per_s": 1.27, "Vzz_1e21_V_per_m2": 16.4, "asymmetry": 0, "Vzz_axis": "along c (towards a neighbouring F)", "contact_hyperfine_field_T": null}}}, "ground_state": {"method": "r²SCAN+rVV10", "program": "dft", "energy_above_hull_meV_per_atom": 14, "magnetic_order": "antiferromagnetic", "kind_of_order_is_decided_in_this_method": false}, "notes_on_the_results": {"notes": ["At Ru the calculation gives a contact hyperfine field of size 39.0 T.", "By Löwdin's projections, Ru's d orbitals hold 6.28 electrons, and dxy + dx²−y² − (dxz + dyz)/2 − dz² is +0.91, with z along the axis of Vzz. These counts move charge from anions to cations, so they compare only between sites with like neighbours, and to about 0.03 electron. A positive imbalance makes Vzz more positive, but uneven p orbitals, which aren't counted, often outweigh it.", "The remaining notes are on the crystal's structure and ground state.", "The magnetic order is undecided, since the lowest states are too close to rank with confidence.", "The gap depends on the order: in r²SCAN+rVV10 and on the same k-points, another state, with a net moment of 2.0 μB per formula unit, has a gap that is 0.16 eV narrower.", "The ground state leaves out spin–orbit coupling, which is strong on Ru, and can change or remove the moments, and with them the order and any gap."]}, "run_times": {"this_property": ["r²SCAN+rVV10 single point with electric field gradients (18 atoms, 108 k-points, spin-polarised): 15 s on 16 vCPUs (AMD EPYC).", "r²SCAN+rVV10 single point (18 atoms, 108 k-points, spin-polarised): 52 s on 16 vCPUs (Intel Xeon).", "Together these used 18 vCPU-minutes."]}}